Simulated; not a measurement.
{"formula": "Na2Mg2FeH8", "space_group": "Pbam", "property": "surface energy and band edges", "of": {"face": "(0 1 0)", "termination": "H, with NaH at 0.83 Å beneath it as cut"}, "method": {"name": "r²SCAN on a slab, with HSE06 for the band edges that are marked so", "program": "dft", "known_error": "In our tests on ten faces, ionisation energies were on average 0.4 eV off in HSE06 and 0.8 in r²SCAN, and up to 1.1 and 1.7 too low (MgO), and seven faces' affinities 0.3 and 0.4 eV off on average, and up to 0.9 and 1.2; the surface energy is untested."}, "notes": ["The cut breaks 8.6 Mg–H (1.91 Å) and 8.6 Na–H (2.34 Å) bonds per nm², for the two new faces together.", "The slab is bare and stoichiometric. A learned potential (PET-OMat) chose its cut and starting positions, from which r²SCAN relaxed it, with its middle held. A reconstruction may have been missed.", "The remaining notes are on the crystal's structure and ground state.", "The gap in r²SCAN is typically 20 to 30% too narrow, by our tests."], "caution": "Some of these results are doubtful; see the notes after them.", "values": {"surface_energy_J_per_m2": 0.5, "ionisation_energy_eV": 4.01, "electron_affinity_eV": 1.66, "ionisation_energy_hse06_eV": 5.12, "electron_affinity_hse06_eV": 1.08, "gap_at_face_eV": 2.36, "tensile_surface_stress_averaged_over_directions_N_per_m": 0.5, "outer_atoms_move_out_from_slab_middle_A": {"H": 0.0}}, "structure": {"cell": {"a": 5.243, "b": 10.894, "c": 4.435}, "sites": [["Na", "4g", 0.0007, 0.3598, 0], ["Mg", "4h", 0.0371, 0.129, 0.5], ["Fe", "2a", 0, 0, 0], ["H", "4g", 0.0336, 0.1454, 0], ["H", "4h", 0.1449, 0.7191, 0.5], ["H", "8i", 0.216, 0.9882, 0.2436]], "relaxed_in": "r²SCAN", "starting_structure": "a calculated one from the Materials Cloud three-dimensional crystals database, as copied in the data set Massive Atomic Diversity", "slab": {"atoms": 52, "thickness_A": 21.8, "surface_cell": {"a": 4.44, "b": 5.24, "gamma": 90.0}}}, "ground_state": {"method": "r²SCAN", "program": "dft", "energy_above_hull_meV_per_atom": 0, "magnetic_order": "none"}, "notes_on_the_results": {"notes": ["The band edges in HSE06 rest on its gap for the crystal, of 4.03 eV. If this gap lies between the filled and the empty d levels of Fe, HSE06 may overstate it, since in pyrite it sets such levels over 1 eV farther apart than GW does (Zhang and Jiang, 2021, Front. Chem. 9, 747972)."]}, "run_times": {"this_property": ["The learned potential PET-OMat, first guess at the structure, which DFT may not use (26 atoms): 10 s on 4 vCPUs (AMD EPYC).", "The learned potential PET-OMat, screening and relaxations of candidate slabs, 4 runs: from 82 s (at most 128 atoms, 1 face) to 7.5 min (at most 128 atoms, 12 faces) on 16 vCPUs (AMD EPYC), summing to 15 min.", "r²SCAN relaxation in a fixed cell, 6 runs (cell with vacuum): from 10 s (26 atoms, 16 k-points, 4 steps) to 38 s (78 atoms, 8 k-points, 6 steps) on 16 vCPUs (AMD EPYC), summing to 2.6 min.", "r²SCAN single point, 4 runs (cell with vacuum): from 11 s (52 atoms, 20 k-points) to 29 s (130 atoms, 10 k-points) on 16 vCPUs (AMD EPYC), summing to 80 s.", "r²SCAN single point, 8 runs: from 10 s (26 atoms, 60 k-points) to 44 s (52 atoms, 10 k-points, cell with vacuum) on 4 vCPUs, summing to 3.1 min.", "r²SCAN single point with band energies, 3 runs (cell with vacuum): from 31 s (52 atoms, 20 k-points, bands at 33 k-points) to 62 s (78 atoms, 10 k-points, bands at 21 k-points) on 16 vCPUs (AMD EPYC), summing to 2.6 min.", "r²SCAN single point with band energies, 2 runs (26 atoms, bands at 1 k-point): 8 s (24 k-points) and 10 s (75 k-points) on 4 vCPUs (AMD EPYC).", "HSE06 single point with band energies (26 atoms, 75 k-points, bands at 3 k-points): 29 s on 16 vCPUs (AMD EPYC).", "HSE06 single point, 3 runs (cell with vacuum): from 14 s (26 atoms, 9 k-points) to 60 s (52 atoms, 6 k-points) on 16 vCPUs (AMD EPYC), summing to 1.8 min.", "Together these used 6.6 vCPU-hours.", "These runs were for 3 cuts of its faces together."]}}